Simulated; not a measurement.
{"formula": "AuTiS2", "space_group": "R-3m", "property": "relaxed structure and formation energy", "method": {"name": "r²SCAN", "program": "our DFT code", "known_error": "On compounds other than oxides and halides in our tests, it missed measured formation enthalpies by 0.06 eV per atom and volumes by 1.6% on average. Its competing phases and elements may have used any of our builds. Put on one zero, their energies agreed within 0.13 meV per atom in nine of ten, but about one magnetic run in fifty ended in another state."}, "notes": ["A learned potential took the relaxation's first steps, and DFT finished it. No distortion of lower symmetry was looked for, except any that an order of spins or orbitals brings, so the crystal may be unstable against one.", "The values with spin–orbit coupling rest on a further run, with no atom moved. All the others leave it out. In our tests on six compounds, our DFT code and VASP differed by 0.01 eV per atom on average in the coupling's effect on the formation energy.", "The hull is built from a list of measured and predicted phases of these elements, in the same method. Most of those were relaxed by a learned potential and then loosely by DFT, which in a few left the potential's cell as it was.", "In our tests the cohesive energies of 22 transition metals missed by 0.4 eV per atom on average, and a compound carries its elements' errors in proportion.", "The states at the Fermi level are averaged over about 0.1 eV.", "The formation energy is relative to fcc Au, ω-Ti (lower in r²SCAN than its usual form) and orthorhombic S₈.", "Our list of phases has no other structure of this formula, so none was compared."], "structure": {"cell": {"a": 3.403, "c": 22.563}, "sites": [["Au", "3a", 0, 0, 0], ["Ti", "3b", 0, 0, 0.5], ["S", "6c", 0, 0, 0.1031]], "relaxed_in": "r²SCAN", "before_relaxation": {"source": "a calculated one from the Alexandria database", "space_group": "R-3m", "cell": {"a": 3.398, "c": 22.824}, "sites": [["Au", "3a", 0, 0, 0], ["Ti", "3b", 0, 0, 0.5], ["S", "6c", 0, 0, 0.1033]]}}, "values": {"formation_energy_eV_per_atom": -1.062, "energy_above_hull_meV_per_atom": 61, "cohesive_energy_eV_per_atom": 4.57, "band_gap_eV": 0.0, "states_at_fermi_level_per_eV_per_atom": 0.4, "unenhanced_sommerfeld_coefficient_mJ_per_K2_per_mol_of_atoms": 0.95, "density_g_per_cm3": 6.8, "volume_Å3_per_atom": 18.86, "magnetic_order": "none", "formation_energy_with_spin_orbit_eV_per_atom": -1.052, "band_gap_with_spin_orbit_eV": 0.0, "states_at_fermi_level_with_spin_orbit_per_eV_per_atom": 0.41, "dimensions_of_bonding": 3, "is_polar": false, "nearest_neighbours_Å": {"Au–S": 2.33, "Ti–S": 2.43}, "neighbours": {"Au": "2 S at 2.33 Å (180° apart)", "Ti": "6 S at 2.43 Å and 6 Ti at 3.40 Å [TiS₆ octahedron]", "S": "1 Au at 2.33 Å and 3 Ti at 2.43 Å"}, "shortest_distances_of_other_pairs_Å": {"Au–Au": 3.4}, "lowest_mixture_of_other_formulas": [{"formula": "TiS2", "space_group": "P-3m1", "share_of_atoms": 0.75, "formation_energy_eV_per_atom": -1.498, "structure_is_from": "the Materials Project"}, {"formula": "Au", "share_of_atoms": 0.25}], "energy_above_that_mixture_meV_per_atom": 61}, "notes_on_the_results": {"notes": ["Through its 6 S, Ti shares edges with 6 Ti. That count leaves out Au.", "No lower state came from starting with parallel or opposed spins. The first, coarse run had moments, which died in the relaxation."]}, "run_times": {"relaxation_and_ground_state": ["The learned potential PET-MAD, first guess at the structure, which DFT may not use (4 atoms): 10 s on 4 vCPUs (AMD EPYC).", "Our DFT code, r²SCAN single point, 8 runs: from 4 s (4 atoms, 121 k-points, spin-polarised) to 18 s (8 atoms, 200 k-points, spin-polarised, light settings) on 4 vCPUs (AMD EPYC), summing to 84 s.", "Our DFT code, r²SCAN relaxation, 2 runs (4 atoms, 578 k-points, spin-polarised, 6 steps): 14 to 18 s each on 4 vCPUs (AMD EPYC).", "Our DFT code, r²SCAN relaxation (4 atoms, 3,200 k-points, 5 steps): 15 s on 16 vCPUs (AMD EPYC).", "Our DFT code, r²SCAN single point with band energies (4 atoms, 722 k-points, bands at 319 k-points): 13 s on 4 vCPUs (AMD EPYC).", "Our DFT code, r²SCAN single point with density of states (4 atoms, 2,646 k-points): 17 s on 4 vCPUs (AMD EPYC).", "Our DFT code, r²SCAN+SOC single point with density of states (4 atoms, 2,646 k-points): 16 s on 16 vCPUs (AMD EPYC).", "Together these used 19 vCPU-minutes."]}}